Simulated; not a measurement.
{"formula": "Rb7O2Cl3", "space_group": "I4/mmm", "property": "band gap", "method": {"name": "HSE06, without phonons or spin–orbit coupling, but for the values that name the coupling", "program": "dft", "known_error": "In our tests on 150 semiconductors to which it gave 1 to 4 eV, HSE06 missed the measured gap by 0.3 eV on average, and was up to about 1 eV too narrow in ionic ones."}, "structure": {"cell": {"a": 5.353, "c": 26.99}, "sites": [["Rb", "2a", 0, 0, 0], ["Rb", "4e", 0, 0, 0.1972], ["Rb", "8g", 0, 0.5, 0.0962], ["O", "4e", 0, 0, 0.1011], ["Cl", "2b", 0, 0, 0.5], ["Cl", "4e", 0, 0, 0.3204]], "relaxed_in": "r²SCAN+rVV10", "starting_structure": "a calculated one from the Alexandria database"}, "values": {"band_gap_eV": 1.71, "gap_type": "direct", "valence_top_at": "Γ", "conduction_bottom_at": "Γ", "least_direct_gap_eV": 1.71, "band_gap_with_spin_orbit_eV": 1.71}, "ground_state": {"method": "r²SCAN+rVV10", "program": "dft", "energy_above_hull_meV_per_atom": 51, "band_gap_eV": 0.78, "magnetic_order": "none"}, "notes_on_the_results": {"notes": ["Spin–orbit coupling doesn't change the gap in r²SCAN on this structure, and so is taken not to change HSE06's."]}, "run_times": {"this_property": ["HSE06 single point with band energies (12 atoms, 49 k-points, bands at 2 k-points): 19 s on 16 vCPUs (AMD EPYC).", "r²SCAN single point, 2 runs (12 atoms): 8 s (25 k-points) and 9 s (100 k-points) on 4 vCPUs.", "r²SCAN single point with band energies (12 atoms, 64 k-points, bands at 51 k-points): 12 s on 16 vCPUs (AMD EPYC).", "r²SCAN single point with band energies (12 atoms, 64 k-points, bands at 8 k-points): 6 s on 4 vCPUs (AMD EPYC).", "r²SCAN+SOC single point with band energies (12 atoms, 49 k-points, with a search for the band edges over many further k-points): 7 s on 16 vCPUs (AMD EPYC).", "Together these used 12 vCPU-minutes.", "Of these, the runs added for a study of the band edges with spin–orbit coupling (methods run: r²SCAN, r²SCAN+SOC) used 6.6 vCPU-minutes.", "A calculation may also rest on runs that weren't added for it."]}}